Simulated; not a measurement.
{"subject": "Segregation of O as an interstitial to the coincidence interface of tetragonal MoSi2(110) with N-terminated wurtzite AlN(000-1)", "series": ["Guests as interstitials at the coincidence interface of tetragonal MoSi2(110) with N-terminated wurtzite AlN(000-1), in which the guest changes", "O as an interstitial at the interfaces of MoSi2 (C11b), in which the other material or the faces that meet changes"], "method": "Plane-wave PAW r²SCAN, at a cutoff of 540 eV, with no spin–orbit coupling, zero-point energy or entropy. The periodic cell has 153 sites and one guest for every 0.71 nm² of the interface, 9.0 Å from its images. Its size is fixed, and its second interface, whose atoms are held, is 15.7 Å away across the MoSi2. The learned potential PET-MAD proposed forms at the interface from 66 starts. r²SCAN relaxed 6 of those forms, mostly the likeliest to be lowest. The perfect crystal, in a cell of 81 sites, was searched likewise. Throughout, the perfect crystal included, the guest is an added atom. It may prefer another sort of site, which isn't compared here. A guest beside a vacancy wasn't tried, and a large one may lie lower there. Nor was it tried on the sites of the AlN or inside that, where it may lie lower. Relaxations ran to 0.015 eV/Å, looser than the program's default, on 6 k-points with a Gaussian smearing of 0.25 eV. Each energy is a single point on 30 k-points, at a smearing of 0.15 eV, with a search for lower electronic states, extrapolated to no smearing. In those the program solves a few k-points and interpolates to the rest, which isn't its default, and the search's trials take a coarser mesh. The other cells' meshes are about as dense. The other methods are such single points on r²SCAN's lowest structures, scaled to their own volume of MoSi2: PBEsol (510 eV, lengths × 0.9978) and RPBE (510 eV, lengths × 1.0101). Neighbours are an element's atoms up to 1.25 times as far as its nearest. A segregation energy is a form's energy less that of the guest's lowest form in the perfect crystal, so a negative one means that the interface binds it. The perfect crystal's lowest form was also relaxed in r²SCAN in a cell of 432 sites. That changes its lowest energy by -0.08 eV in r²SCAN, -0.08 eV in PBEsol and -0.08 eV in RPBE, and the segregation energies count from there. Whether the guest would dissolve or precipitate isn't tested.", "known_errors": "In our tests on 6 cases at interfaces, twice the area moved the lowest segregation energy by 0.04 eV on average (8% of the mean size, and at most 0.11 eV), and the change in the work of separation by 0.07 eV on average (8% of the mean size, and at most 0.18 eV). Harder searches on other potentials found a form over 0.05 eV lower, in the bulk or at the interface, in none of 20 random cases, and on the faces in 4 of 20. None of those tests had a compound wire or SiO2. An added guest in a conducting compound has many forms. In MoSi2 and WSi2 a defect's energy can converge slowly with the cell's size. So a weak binding's sign may differ at a lower coverage. ", "lab_check": "Too few measurements could be compared to pass or fail our segregation energies at interfaces. Against the only one, a loosely measured enthalpy at Al's interface with Al₂O₃, r²SCAN bound the guest too weakly, by 57% of the measured size.", "clean_interface": {"method": "r²SCAN", "surface_cells_of_wire_and_partner": [4, 9], "angle_between_their_shortest_lattice_vectors_deg": 0.1, "wire_strain_percent": 0, "partner_principal_strains_percent": [-2.8, -3.1], "wire_thickness_A": 15.7, "partner_thickness_A": 10.5, "wire_atoms_in_a_full_layer": 12, "wire_atoms_added_at_the_interface": 9, "wires_outer_layers": [{"atoms": 9, "spacing_from_the_partners_first_layer_A": 1.87}], "pairs_across_the_interface": {"Mo-Al": {"shortest_A": 3.15, "within_3.3_A": {"pairs_per_nm2": 9.9, "mean_A": 3.2}}, "Mo-N": {"shortest_A": 2.15, "within_2.7_A": {"pairs_per_nm2": 4.2, "mean_A": 2.19}}, "Si-Al": {"shortest_A": 2.7, "within_2.78_A": {"pairs_per_nm2": 2.8, "mean_A": 2.71}}, "Si-N": {"shortest_A": 1.78, "within_2.18_A": {"pairs_per_nm2": 8.5, "mean_A": 1.81}}}, "work_of_parting_one_layer_within_the_wire_J_m2": 3.26, "found_by": "learned potentials' searches over translations and the number of the wire's formula units, with the lowest forms relaxed in r²SCAN. The orientation and termination were chosen, and the interface was kept sharp."}, "in_the_perfect_crystal": [{"form": "interstitial", "r²SCAN": {"nearest_site_of_the_clean_cell_A": 1.65, "guest_to_neighbours_A": {"Si": [1.79, 1.79], "Mo": [2.04, 2.04]}, "guest_Voronoi_volume_A3": 8.7, "largest_move_of_the_host_A": 0.22, "guest_Bader_charge_e": -1.67}}, {"form": "interstitial", "r²SCAN": {"nearest_site_of_the_clean_cell_A": 1.19, "guest_to_neighbours_A": {"Si": [1.6, 1.74], "Mo": [1.98]}, "guest_Voronoi_volume_A3": 9.4, "largest_move_of_the_host_A": 0.45, "guest_Bader_charge_e": -1.73, "above_the_lowest_eV": 0.14}}], "at_the_interface": [{"form": "interstitial, 1.4 Å from the plane", "such_places_per_nm2": 1.41, "r²SCAN": {"nearest_site_of_the_clean_cell_A": 1.41, "guest_to_neighbours_A": {"Si": [1.63, 1.72]}, "guest_Voronoi_volume_A3": 13.5, "largest_move_of_the_host_A": 0.29, "guest_Bader_charge_e": -1.71, "segregation_energy_eV": -4.56}}, {"form": "interstitial, 1.6 Å from the plane", "such_places_per_nm2": 1.41, "r²SCAN": {"nearest_site_of_the_clean_cell_A": 1.36, "guest_to_neighbours_A": {"Si": [1.65, 1.72]}, "guest_Voronoi_volume_A3": 13.4, "largest_move_of_the_host_A": 0.32, "guest_Bader_charge_e": -1.67, "segregation_energy_eV": -4.49}}, {"form": "interstitial, 1.4 Å from the plane", "such_places_per_nm2": 1.41, "r²SCAN": {"nearest_site_of_the_clean_cell_A": 1.42, "guest_to_neighbours_A": {"Si": [1.63, 1.72]}, "guest_Voronoi_volume_A3": 13.5, "largest_move_of_the_host_A": 0.27, "guest_Bader_charge_e": -1.71, "segregation_energy_eV": -4.41}}, {"form": "interstitial, 1.7 Å from the plane", "such_places_per_nm2": 1.41, "r²SCAN": {"nearest_site_of_the_clean_cell_A": 1.37, "guest_to_neighbours_A": {"Si": [1.65, 1.72]}, "guest_Voronoi_volume_A3": 13.4, "largest_move_of_the_host_A": 0.32, "guest_Bader_charge_e": -1.67, "segregation_energy_eV": -4.3}}, {"form": "interstitial, 1.3 Å from the plane", "such_places_per_nm2": 1.41, "r²SCAN": {"nearest_site_of_the_clean_cell_A": 1.68, "guest_to_neighbours_A": {"Si": [1.66, 1.72]}, "guest_Voronoi_volume_A3": 12.7, "largest_move_of_the_host_A": 0.2, "guest_Bader_charge_e": -1.7, "segregation_energy_eV": -4.15}}, {"form": "interstitial, 1.2 Å from the plane", "such_places_per_nm2": 1.41, "r²SCAN": {"nearest_site_of_the_clean_cell_A": 1.73, "guest_to_neighbours_A": {"Si": [1.75, 1.84, 1.84]}, "guest_Voronoi_volume_A3": 11.1, "largest_move_of_the_host_A": 0.35, "guest_Bader_charge_e": -1.78, "segregation_energy_eV": -3.98}}], "lowest_form": {"segregation_energy_eV": {"r²SCAN": -4.56, "PBEsol": -4.11, "RPBE": -4.14}, "agreement": "The methods agree on the sign. In r²SCAN, PBEsol and RPBE the interface binds the guest. They span 0.45 eV, or 10% of the largest."}, "structure": {"about": "The lowest form at the interface, relaxed in r²SCAN, in Å, from the guest outwards. The interface is normal to z.", "cell": [[9.035, 0.0, 0.0], [4.496, 7.837, 0.0], [1.153, 0.649, 26.192]], "atoms": "O 0.00 0.00 0.00; Si 1.19 -0.82 0.75; Si 0.17 0.13 -1.71; N 0.71 -0.65 2.43; Si -1.39 2.46 0.47; Si -2.83 -0.48 0.45; Al -0.84 0.27 2.85; Si -2.05 -1.35 -1.68; Mo -2.07 1.34 -1.84; N -0.88 2.01 2.18; Si 0.22 2.62 -1.70; Mo 0.16 -2.59 -1.85; Si 2.65 1.67 0.60; Si 2.37 -1.24 -1.81; N -2.32 -0.63 2.19; Mo 2.48 1.39 -1.84; Si -0.28 -3.64 0.52; Mo 3.64 -0.62 0.32; N 2.15 1.98 2.29; Mo 2.13 -3.05 0.21; Al 2.21 0.24 3.04; Al 0.67 -2.40 3.01; N -0.81 -3.26 2.24; Al 0.63 2.85 2.86; Mo -0.95 -0.61 -4.04; Si 1.33 0.70 -4.05; Al -2.32 -2.38 2.84; N 3.70 -0.64 2.49; N 2.17 -3.24 2.43; Si -0.93 1.98 -4.06; Si -4.30 0.02 -1.87; Si 1.31 -1.92 -4.07; Si -2.11 -3.86 -1.74; Al -2.38 2.87 2.97; Si -2.02 3.85 -2.00; N -0.85 0.25 4.75; Al -3.83 0.24 2.97; Si -3.19 0.69 -4.09; Si -0.96 -3.21 -4.07; Si -4.39 -2.96 0.55; N 2.15 0.26 4.89; Mo -4.36 -2.61 -1.86; Mo 1.31 3.30 -4.09; Mo 5.12 1.81 0.19; Mo 3.57 -0.61 -4.08; N 0.65 -2.37 4.88; N -3.85 -3.25 2.22; Si -3.21 -1.92 -4.05; Al 3.69 2.84 2.96; Al 0.63 -0.62 5.49; N 0.64 2.85 4.76; Si 4.63 2.76 -1.98; Si 3.54 1.99 -4.09; N -2.35 -2.38 4.74; Al -0.86 1.98 5.46; Al -2.34 -0.64 5.43; N 5.18 1.96 2.41; N -2.36 2.86 4.85; N -3.85 0.23 4.85; Al 2.13 2.00 5.49; Si 0.18 0.03 -6.32; Al -0.86 -3.24 5.48; Al -5.38 -2.37 3.00; Al 3.67 -0.64 5.48; N 3.64 2.86 4.83; Al 2.16 -3.25 5.51; Si -2.04 -1.26 -6.32; Mo -2.07 1.35 -6.32; Mo 0.20 -2.58 -6.32; Si 0.20 2.66 -6.33; Si 2.46 -1.26 -6.34; Mo 2.45 1.33 -6.33; Al -3.85 -3.25 5.45; N 0.63 -0.63 7.38; Si -5.43 -3.22 -4.10; N -5.36 -2.39 4.87; N -0.87 1.98 7.35; Si -4.34 0.03 -6.33; N -2.36 -0.64 7.31; Si -2.07 -3.89 -6.33; Al 5.16 1.98 5.46; Mo 5.82 3.30 -4.10; N 2.12 1.99 7.36; Al -0.88 0.24 8.01; N -0.86 -3.24 7.35; Mo -4.32 -2.57 -6.33; N 3.64 -0.64 7.36; Al 2.14 0.25 8.02; Si 4.71 2.65 -6.36; N 2.14 -3.24 7.39; Al 0.63 -2.37 8.05; Al 0.62 2.85 8.02; Mo -0.92 -0.62 -8.56; Al -2.37 -2.37 7.97; Si 1.34 0.69 -8.59; Al -2.38 2.85 8.00; Al -3.88 0.24 7.92; Si -0.94 1.99 -8.58; N -3.87 -3.25 7.34; Si 1.33 -1.93 -8.60; N 5.15 1.99 7.33; Si -3.18 0.69 -8.58; Al 3.64 2.86 7.97; Si -0.91 -3.22 -8.60; Mo 1.33 3.30 -8.58; Mo 3.59 -0.62 -8.59; Si -3.19 -1.93 -8.59; Si 3.57 1.99 -8.60; Si -6.58 -3.88 -6.35; Al -5.37 -2.37 8.01; N -0.91 0.25 9.90; N 2.13 0.26 9.91; N 0.61 -2.37 9.95; N 0.60 2.85 9.92; N -2.39 -2.35 9.83; N -3.90 0.24 9.78; N -2.41 2.83 9.89; Al 0.62 -0.61 10.61; Si -5.42 -3.22 -8.60; Al -2.44 -0.63 10.50; Al -0.90 1.98 10.61; Si 0.21 0.03 -10.85; N 3.64 2.85 9.83; Mo 5.84 3.30 -8.57; Al 2.14 2.03 10.57; Mo -2.05 1.34 -10.78; Al -0.94 -3.27 10.56; Si -2.04 -1.27 -10.85; Mo 0.22 -2.58 -10.82; Si 0.22 2.65 -10.85; Al 3.66 -0.61 10.54; Mo 2.47 1.34 -10.85; Si 2.49 -1.26 -10.91; Al 2.15 -3.25 10.60; N -5.38 -2.37 9.90; Si -4.32 0.02 -10.85; Al -3.84 -3.24 10.57; Si -2.05 -3.89 -10.89; Al 5.11 1.94 10.49; Mo -4.30 -2.58 -10.85; Si 4.73 2.65 -10.85; Mo -0.91 -0.61 -12.97; Si -0.96 1.96 -13.02; Si -6.56 -3.89 -10.85; Si -1.99 -1.29 13.07; Si 2.46 -1.31 13.01; Si 0.26 -2.58 13.08; Si 2.51 1.32 13.09; Si -3.14 0.70 -13.01; Mo 1.33 3.29 -13.08; Mo 4.78 0.03 13.07; Si -4.27 -2.58 13.08; Si 4.76 2.65 13.06; Mo 5.86 3.28 -12.98"}, "run_times": ["relaxations with the learned potential PET-MAD, which propose the guest's sites, 2 runs (81 to 153 atoms): 119 to 460 s each on 16 vCPUs (AMD EPYC).", "r²SCAN relaxation, 18 runs (81 to 154 atoms): 50 to 410 s each on 8 vCPUs (AMD EPYC).", "r²SCAN single point, with a search for lower electronic states, in the DFT code, 5 runs (81 to 82 atoms): 267 to 437 s each on 8 vCPUs (AMD EPYC).", "PBEsol stresses of the perfect crystal, for its lattice, in the DFT code (3 atoms): 20 s on 16 vCPUs (AMD EPYC).", "PBEsol single point, with a search for lower electronic states, in the DFT code, 4 runs (81 to 82 atoms): 125 to 253 s each on 8 vCPUs (AMD EPYC).", "RPBE stresses of the perfect crystal, for its lattice, in the DFT code (3 atoms): 19 s on 16 vCPUs (AMD EPYC).", "RPBE single point, with a search for lower electronic states, in the DFT code, 4 runs (81 to 82 atoms): 143 to 227 s each on 8 vCPUs (AMD EPYC).", "r²SCAN single point, with a search for lower electronic states, in the DFT code (153 atoms): 782 s on 16 vCPUs (Intel Xeon).", "r²SCAN single point, with a search for lower electronic states, in the DFT code, 6 runs (154 atoms): 37 to 47 s each on one H200.", "PBEsol single point, with a search for lower electronic states, in the DFT code, 2 runs (153 to 154 atoms): 19 to 20 s each on one H200.", "RPBE single point, with a search for lower electronic states, in the DFT code, 2 runs (153 to 154 atoms): 20 to 22 s each on one H200.", "rev-vdW-DF2 stresses of the perfect crystal, for its lattice, in the DFT code (3 atoms): 36 s on 16 vCPUs (Intel Xeon).", "rev-vdW-DF2 single point, with a search for lower electronic states, in the DFT code, 2 runs (81 to 82 atoms): 183 to 313 s each on 8 vCPUs (AMD EPYC, Intel Xeon).", "r²SCAN relaxation (433 atoms): 20 s on one H100.", "r²SCAN single point, with a search for lower electronic states, in the DFT code, 2 runs (432 to 433 atoms): 61 to 83 s each on one H100.", "PBEsol single point, with a search for lower electronic states, in the DFT code, 2 runs (432 to 433 atoms): 28 to 42 s each on one H100.", "RPBE single point, with a search for lower electronic states, in the DFT code, 2 runs (432 to 433 atoms): 34 to 42 s each on one H100.", "rev-vdW-DF2 single point, with a search for lower electronic states, in the DFT code, 2 runs (432 to 433 atoms): 29 to 45 s each on one H100."]}